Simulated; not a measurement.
{"formula": "Ir2AuGa2", "space_group": "P4/mbm", "property": "plasma frequency and Fermi velocity", "method": {"name": "r²SCAN", "program": "The DFT code and BoltzTraP2 26.3.1", "known_error": "In our tests on 28 metals, its plasma frequencies missed the measured ones by 13% in the median and were mostly too high, most of all in the magnets Fe and FeSn, at 1.7 and 2.6 times the measured."}, "notes": ["BoltzTraP2 interpolated the bands from 2200 irreducible k-points. The sums over the Fermi surface are at 300 K, without spin–orbit coupling. The plasma frequency is Drude's, unscreened. All electrons are taken to have one mean free path λ, which isn't calculated. Correlations that make electrons heavier are left out."], "values": {"plasma_frequency_eV": 4.84, "rms_fermi_velocity_1e5_m_per_s": 5.71, "resistivity_times_mean_free_path_1e-16_ohm_m2": 12.9, "lowest_plasma_frequency_eV": 4.6, "highest_plasma_frequency_eV": 5.29, "resistivity_times_mean_free_path_along_best_axis_1e-16_ohm_m2": 10.4, "resistivity_times_mean_free_path_along_worst_axis_1e-16_ohm_m2": 14.6}, "structure": {"cell": {"a": 7.229, "c": 2.92}, "sites": [["Ir", "4g", 0.1431, 0.6431, 0], ["Au", "2a", 0, 0, 0], ["Ga", "4h", 0.3453, 0.8453, 0.5]], "relaxed_in": "r²SCAN", "starting_structure": "a calculated one from the Alexandria database"}, "ground_state": {"method": "r²SCAN", "program": "dft", "energy_above_hull_meV_per_atom": 81, "magnetic_order": "none"}, "notes_on_the_results": {"notes": ["The plasma frequency is 4.60 eV in the ab plane and 5.29 along c, with a root mean square of 4.84. On their own k-mesh, these sums have 0.42 states per eV and atom at the Fermi level.", "The resistivity times λ is 14.6 × 10⁻¹⁶ Ω m² in the ab plane and 10.4 along c, with a harmonic mean of 12.9."]}, "run_times": {"this_property": ["r²SCAN single point with band energies (10 atoms, 288 k-points, bands at 66 k-points): 15 s on 4 vCPUs (AMD EPYC).", "r²SCAN single point with band energies, 9 runs (10 atoms, 288 k-points): from 10 s (bands at 150 k-points) to 26 s (bands at 1,100 k-points) on 16 vCPUs (AMD EPYC), summing to 2.5 min.", "BoltzTraP2, band interpolation and Boltzmann transport, 5 runs (10 atoms, 8 bands): from 6 s (345 irreducible k-points) to 42 s (2,200 irreducible k-points) on 4 vCPUs (AMD EPYC), summing to 79 s.", "Together these used 46 vCPU-minutes."]}}